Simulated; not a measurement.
{"formula": "LiDyO2", "space_group": "Pnma", "property": "Seebeck coefficient against doping and temperature", "of": {"carriers": "holes"}, "method": {"name": "Boltzmann equation at a constant relaxation time, on HSE06's bands without spin–orbit coupling, as our own script fitted them to its levels and r²SCAN's", "program": "Our DFT code and BoltzTraP2 26.3.1", "known_error": "In our only tests with gaps over 1 eV in r²SCAN, on three oxides and TiCoSb, whose gaps reach 2.2 eV, it fell short of all 14 measured coefficients, typically by a third. Those tests were with spin–orbit coupling."}, "notes": ["BoltzTraP2 interpolated the bands from 187 k-points that symmetry leaves distinct, and misses further points near the edges by about 2 meV.", "Each mass is that of one parabolic band with as many holes and the same conductivity or Seebeck coefficient.", "The values without an axis are for grains of all orientations side by side.", "While one sign of carrier conducts, the coefficient depends on how the relaxation time changes with energy, and not on its length. The second set of values has scattering in proportion to the density of states, which in doped crystals missed measurements by more, nearly always falling short, and sometimes had the wrong sign.", "Doping only moves the Fermi level in the static crystal's bands, which is crude at 10²¹ per cm³. Phonon drag and polarons are left out, and whether the crystal can be so doped or so heated isn't calculated.", "The remaining notes are on the crystal's structure and ground state.", "Dy is calculated as trivalent, with its 4f electrons held in the core, so their moment and levels are left out. Its PAW file is pslibrary's, regenerated with an added f projector that was set by agreement with VASP.", "The gap in r²SCAN is usually too narrow, but the 4f levels that are left out, above all Pr's and Tb's, can really lie inside a wide gap, and make the real one narrower still."], "caution": "Some of these results are doubtful; see the notes after them.", "values": {"net_doping_per_cm3": [1e+18, 1e+19, 1e+20, 1e+21], "seebeck_coefficient_microvolt_per_K": {"300 K": [781, 582, 386, 199], "600 K": [856, 658, 459, 262], "900 K": [891, 693, 495, 297]}, "seebeck_coefficient_with_scattering_by_density_of_states_microvolt_per_K": {"300 K": [688, 490, 297, 137], "600 K": [806, 608, 411, 221], "900 K": [860, 662, 464, 268]}, "seebeck_coefficient_by_axis_microvolt_per_K": {"a": {"300 K": [759, 560, 364, 178], "600 K": [834, 636, 438, 241], "900 K": [880, 682, 483, 287]}, "b": {"300 K": [793, 595, 398, 207], "600 K": [867, 669, 471, 274], "900 K": [899, 701, 502, 304]}, "c": {"300 K": [789, 590, 395, 212], "600 K": [857, 659, 461, 263], "900 K": [886, 688, 489, 290]}}, "conductivity_over_relaxation_time_1e18_per_ohm_m_s": {"300 K": [0.0078, 0.078, 0.77, 7.4], "600 K": [0.0062, 0.062, 0.62, 6.0], "900 K": [0.0051, 0.051, 0.51, 5.0]}, "conductivity_over_relaxation_time_by_axis_1e18_per_ohm_m_s": {"a": {"300 K": [0.0079, 0.079, 0.78, 7.0], "600 K": [0.0052, 0.052, 0.52, 4.9], "900 K": [0.004, 0.04, 0.39, 3.8]}, "b": {"300 K": [0.011, 0.11, 1.1, 10], "600 K": [0.0093, 0.093, 0.93, 9.1], "900 K": [0.0081, 0.081, 0.81, 7.9]}, "c": {"300 K": [0.0048, 0.048, 0.48, 4.7], "600 K": [0.0041, 0.041, 0.41, 4.0], "900 K": [0.0033, 0.033, 0.33, 3.3]}}, "fermi_level_below_the_valence_band_top_eV": {"300 K": [-0.16, -0.1, -0.04, 0.03], "600 K": [-0.39, -0.27, -0.15, -0.03], "900 K": [-0.64, -0.46, -0.28, -0.1]}, "conductivity_mass_in_electron_masses": {"300 K": [3.6, 3.6, 3.6, 3.8], "600 K": [4.5, 4.5, 4.6, 4.7], "900 K": [5.5, 5.5, 5.5, 5.6]}, "seebeck_mass_in_electron_masses": {"300 K": [9.2, 9.3, 9.3, 9.5], "600 K": [8.3, 8.3, 8.3, 8.1], "900 K": [7.3, 7.3, 7.2, 7.1]}, "highest_power_factor_over_relaxation_time_1e10_W_per_m_K2_s": {"300 K": 29, "600 K": 41, "900 K": 44}, "doping_at_that_power_factor_per_cm3": {"300 K": 1e+21, "600 K": 1e+21, "900 K": 1e+21}, "seebeck_coefficient_at_that_power_factor_microvolt_per_K": {"300 K": 199, "600 K": 262, "900 K": 297}, "gap_of_these_bands_eV": 6.29}, "structure": {"cell": {"a": 11.147, "b": 3.366, "c": 5.266}, "sites": [["Li", "4c", 0.0665, 0.25, 0.0962], ["Dy", "4c", 0.3597, 0.25, 0.0457], ["O", "4c", 0.0266, 0.25, 0.7421], ["O", "4c", 0.2049, 0.25, 0.3056]], "relaxed_in": "r²SCAN", "starting_structure": "a calculated one from the Materials Project"}, "ground_state": {"method": "r²SCAN", "program": "our DFT code", "energy_above_hull_meV_per_atom": 0, "magnetic_order_without_4f_moments": "none"}, "notes_on_the_results": {"notes": ["The bands are r²SCAN's, corrected by a fit to HSE06's own levels at 60 k-points. Near the edges the fit misses a point that is left out of it by about 8 meV, on average.", "The bands have a gap of 6.29 eV, against a gap of 5.31 eV in r²SCAN. The 4f electrons of Dy are held in the core. That leaves out their moments, which would scatter the carriers, and their levels, which may lie in the gap and trap them.", "Within 0.3 eV of their top, the valence bands have maxima at a point near k = (0, 0, 0.15) (2 valleys), at Γ (one valley, 0.12 eV lower), at a point near k = (0, 0.26, 0.5) (2 valleys, 0.14 eV lower), at a point near k = (0.5, 0.32, 0.5) (2 valleys, 0.15 eV lower) and further off at other points. Here k is in the reciprocal axes of the conventional cell. Valleys with a barrier of under 15 meV between them count as one.", "These bands leave out spin–orbit coupling, which our DFT code can't give with the PAW files that we made to hold 4f in the core. It would change the coefficient wherever it splits or moves a band's edge. In VASP's r²SCAN, the bands have a gap of 5.30 eV with it, and a gap of 5.32 eV without.", "The highest power factor is sought among the dopings of 10¹⁷ to 10²¹ per cm³ that give the coefficient the carriers' own sign, and leave the Fermi level within 0.5 eV of the gap. At 300, 600 and 900 K it is still rising at one of those limits.", "The remaining notes are on the crystal's structure and ground state.", "Learned potentials relaxed some other structures of this formula and put them higher, and DFT didn't calculate them, so one may still be lower."]}, "run_times": {"this_property": ["Our DFT code, r²SCAN single point with band energies, 4 runs (16 atoms, 48 k-points): from 11 s (bands at 9 k-points) to 21 s (bands at 32 k-points) on 4 vCPUs (Intel Xeon), summing to 66 s.", "Our DFT code, r²SCAN single point with band energies (16 atoms, 48 k-points, bands at 134 k-points): 7 s on 16 vCPUs (AMD EPYC).", "Gaussian-process model of a hybrid's correction to the bands, 3 runs: 1 to 3 s each on 4 vCPUs (Intel Xeon), summing to 6 s.", "Our DFT code, HSE06 single point with band energies, 2 runs (16 atoms, 24 k-points, light settings): 1.9 min (bands at 28 k-points) and 2.4 min (bands at 20 k-points) on 16 vCPUs (AMD EPYC).", "BoltzTraP2, band interpolation and Boltzmann transport (16 atoms, 16 bands, 187 irreducible k-points): 6 s on 4 vCPUs (Intel Xeon).", "BoltzTraP2, band interpolation and search for valleys (16 atoms, 16 bands, 187 irreducible k-points): 3 s on 4 vCPUs (Intel Xeon).", "Together these used 76 vCPU-minutes."]}}